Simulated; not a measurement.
{"formula": "Nb3V8W", "space_group": "P3m1", "property": "orbital make-up of the electronic states", "method": {"name": "r²SCAN, with Löwdin's projections of the states", "program": "our DFT code", "known_error": "In our tests on 61 crystals, our DFT code and VASP agreed within 0.05 eV on a centre and 1 point on a share nine times in ten, but another choice of orbitals often changes a share by 10 to 60% of itself, and typically moves a centre by 0.1 eV, or by 0.3 for an early metal's d and 0.7 for a metal's p."}, "notes": ["Our DFT code projects the states on free atoms' orbitals, made orthogonal by Löwdin's method, and our own script averages over energy, so counts and shares are approximate.", "A shell's centre is the mean energy of the middle 80% of its filled states, over all its element's atoms, and its marks are the means around their 10% and 90% points. Its count includes its share of the bonds, so a formally empty shell has one too.", "Energies are from the Fermi level, and states are counted down to −17 eV. A shell may have gaps between its marks, so its centre is a mean and needn't be a level. Weight in a distant band can pull a mark far out, and the centre too.", "Densities of states are of both spins, and are converged to about 5%, except beside narrow peaks and in dips. Those at the Fermi level are averaged over about 0.1 eV, so beside a steep edge they take in its tail.", "The rest of the states lies in shells that aren't named, such as most elements' outer s, or in no orbital, as between the atoms. Most metals' empty p shells aren't projected on, so their neighbours' counts and shares take in part of that weight.", "These states are calculated without spin–orbit coupling, which would split W 5d."], "structure": {"cell": {"a": 5.048, "c": 8.056}, "sites": [["Nb", "1a", 0, 0, 0], ["Nb", "1a", 0, 0, 0.3796], ["Nb", "1b", "1/3", "2/3", 0.5048], ["V", "1c", "2/3", "1/3", 0.4411], ["V", "1c", "2/3", "1/3", 0.9401], ["V", "3d", 0.4973, 0.5027, 0.187], ["V", "3d", 0.8356, 0.1644, 0.6937], ["W", "1b", "1/3", "2/3", 0.8797]], "relaxed_in": "r²SCAN", "starting_structure": "a calculated one from the Open Quantum Materials Database"}, "values": {"filled_shells": {"Nb 4d": {"electrons_per_atom": 4.3, "centre_eV": -1.68, "lower_mark_eV": -3.4, "upper_mark_eV": -0.6}, "V 3d": {"electrons_per_atom": 4.0, "centre_eV": -1.43, "lower_mark_eV": -3.2, "upper_mark_eV": -0.4}, "W 5d": {"electrons_per_atom": 4.9, "centre_eV": -1.93, "lower_mark_eV": -3.4, "upper_mark_eV": -0.7}}, "states_at_the_fermi_level_per_eV_per_atom": 0.61, "mean_states_per_eV_per_atom_in_ranges_from_the_fermi_level": {"−1.5 to 0 eV": 1.71, "−0.3 to 0 eV": 0.92, "0 to 0.3 eV": 0.54, "0 to 1.5 eV": 0.96}, "shares_at_the_fermi_level_percent": {"V 3d": 70, "Nb 4d": 10, "W 5d": 3, "the rest": 16}, "states_at_the_fermi_level_per_eV_per_atom_of_its_element": {"Nb 4d": 0.25, "V 3d": 0.64, "W 5d": 0.24}}, "ground_state": {"method": "r²SCAN", "program": "our DFT code", "energy_above_hull_meV_per_atom": 7, "magnetic_order": "none"}, "notes_on_the_results": {"notes": ["Within 1.5 eV of the Fermi level the density of states, per eV and atom and averaged over about 0.1 eV, is highest (2.13) at −1.35 eV. It stays above half of that from −1.93 to −0.18 eV, which reaches beyond those 1.5 eV. Within 1.5 eV of the Fermi level it is lowest (0.51) at +0.30 eV."]}, "run_times": {"this_property": ["Our DFT code, r²SCAN single point with density of states (12 atoms, 320 k-points, 1,800-point k-mesh for the density of states): 46 s on 16 vCPUs (AMD EPYC)."]}}